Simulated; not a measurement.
{"series": "Scattering at Ru(11-20), with adsorbed oxygen", "what_changes": "its amount", "about": "These values are gathered from the members' own records, and the series may have further members that aren't given here. A pair of members is compared in the methods that have both. The methods disagree on it if two put it in opposite orders, each by more than any stated margin, and it's otherwise too close to tell if one is within that margin. Signs are counted likewise. A percentage is null where the mean size is within the margin. Agreement between methods doesn't show that they're right.", "quantities": [{"quantity": "drift_lost", "methods_and_checks": ["Plane-wave PAW DFT in the DFT code gave the probabilities with which the face reflects each Bloch state at the Fermi level of a half-infinite crystal into each other one. Boltzmann's equation then gave what that costs a current along the face, with the crystal's own band velocities and one mean free path for all states. Nothing is fitted. Structures were relaxed in r²SCAN (with rVV10 under a sheet), in cells about 1 nm wide, but for steps and ordered layers. A learned potential first relaxed any defects and roughness, and annealed or melted any cover that was laid at random, which may have ordered. All methods share those structures. Faces and their endings were chosen by their geometry, and not by their energies. drift_lost is 0 for a face that keeps every electron's velocity along it, and 1 for a diffuse one, and it passes 1 where electrons are turned back. One minus it is the specularity that gives a thick film the same resistivity under Fuchs' boundary condition on this crystal's own Fermi surface. That isn't the one that the free-electron formula would fit, nor the share that keeps its wavevector. The added resistivity times the thickness is for one such face on a film that is much thicker than the mean free path, and doesn't depend on that path. Both are means over the current's directions in the face, unless one is named. A point defect's cross-section is the rise in drift_lost over the flat bare face's, times the area for each defect. The atoms are frozen. Left out are roughness on scales beyond the cell, any conduction by surface states or by a covering layer itself, collisions while an electron lingers at the face, and a thin film's own quantised bands. This method missed its lab check. The main method differed from 14 measured rises in resistivity of thin single-crystal films, of 6 elemental metals, by a factor of 1.8 on average (all too low), with a guessed roughness or cover and the other face diffuse. In the one magnet it was over fourfold too low. It differed from 12 measured effects of covering or roughening a face by a factor of 2.0 on average, and on differences between one metal's covers did hardly better than predicting none. Nearly all of those measurements are from one laboratory. No compound has a firm check. Earlier calculations of scattering at faces missed too. For adsorbates in eight small cells, a cutoff of 570 eV, a thicker slab and a denser self-consistent mesh each moved drift_lost by at most 1.5%, four times the summed k-points by at most 3% (but one bare face's by 7%), and a deeper and finer relaxation by at most 6%. Cells 1.5 times as wide moved it by at most 3% for four rough faces and by +13% for an oxidised one, and raised four lone adsorbates' cross-sections by 0 to 23%. A smearing of 0.2 eV can itself change a face's reflections. Quantum wave packets, in tight-binding models fitted to DFT, were run on wide unrelaxed films 4 to 10 nm thick, with a lifetime of 15 fs. Their rise over the bulk's resistivity was the following multiple of this model's for the same finite film: 1.07 to 1.4 for rough Cu(111) and Cu(100), 1.4 to 1.6 for rough Rh(111), 1.6 to 2.4 for rough Mo(100), 0.8 to 0.9 for flat Cu(111), 1.2 to 1.3 for flat Rh(111), and 1.6 to 1.9 for flat Mo(100). On flat Cu(100) they gave a rise of 2 to 4%, where this model gives under 0.5%."], "members": [{"member": "flat and bare", "r²SCAN": 0.628, "PBEsol": 0.617, "LAK": 0.645}, {"member": "one adsorbed O in the cell", "note": "It has one in each 80 Å².", "r²SCAN": 0.724, "PBEsol": 0.714, "LAK": 0.735}, {"member": "about 4 O atoms on each nm², laid at random and annealed", "note": "Its two samples' drift_lost differs by 0.06.", "r²SCAN": 0.726, "PBEsol": 0.709, "LAK": 0.743}, {"member": "about 8 O atoms on each nm², laid at random and annealed", "note": "Its two samples' drift_lost differs by 0.06.", "r²SCAN": 0.826, "PBEsol": 0.818, "LAK": 0.83}, {"member": "about 16 O atoms on each nm², laid at random and annealed", "note": "Its two samples' drift_lost differs by 0.05.", "r²SCAN": 0.787, "PBEsol": 0.782, "LAK": 0.787}], "agreement": {"margin": 0.02, "all methods": {"on_each_member's_sign": {"agree": 5, "disagree": 0}, "on_each_pair's_order": {"agree": 9, "disagree": 0, "too_close_to_tell": 1}}, "PBEsol against r²SCAN": {"on_each_member's_sign": {"agree": 5, "disagree": 0}, "on_each_pair's_order": {"agree": 9, "disagree": 0, "too_close_to_tell": 1}, "mean_difference": -0.0102, "mean_absolute_difference_as_percent_of_the_mean_size": 1.4, "mean_absolute_difference_in_changes_between_members_as_percent_of_their_mean_size": 5.9}, "LAK against r²SCAN": {"on_each_member's_sign": {"agree": 5, "disagree": 0}, "on_each_pair's_order": {"agree": 9, "disagree": 0, "too_close_to_tell": 1}, "mean_difference": 0.0098, "mean_absolute_difference_as_percent_of_the_mean_size": 1.3, "mean_absolute_difference_in_changes_between_members_as_percent_of_their_mean_size": 10.2}}}]}